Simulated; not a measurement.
{"series": "Quadrupole couplings: pairs of H in oxygen vacancies in amorphous In–Ga–Zn oxides with In:Ga = 1:3", "what_changes": "Zn's share of the cations, and the rate of cooling where the members' names differ in it", "about": "These values are gathered from the members' own records, and the series may have further members that aren't given here. A pair of members is compared in the methods that have both. The methods disagree on it if two put it in opposite orders, each by more than any stated margin, and it's otherwise too close to tell if one is within that margin. Signs are counted likewise. A percentage is null where the mean size is within the margin. Agreement between methods doesn't show that they're right.", "quantities": [{"quantity": "the mean over a film of the size of ²H's C_Q at a hydroxyl's H at charge +2, in MHz", "methods_and_checks": ["Plane-wave PAW DFT in VASP 6.6.1, with the potentials In_d, Ga_d_GW, Zn, O and H, at 450 eV, in a periodic amorphous cell of about 72 metal atoms, made self-consistent at the one k-point (¼, ¼, ¼). Each run begins with a rough one in PBEsol, which in a charged cell gives a BRMIX warning, as it starts from neutral atoms. Every run is a single point at a structure that r²SCAN relaxed in our DFT code, in a cell that a learned potential had quenched. A defect's structure is a minimum from a search about one site. It needn't be the lowest there, nor its charge the stable one. The cell has one defect for about 100 O, and a uniform background cancels any charge. Its O are matched to the perfect film's by the least movement, which also names any vacant site, and a distance from the defect is from the nearest of that site and its H. r²SCAN and LAK are meta-GGAs, and HSE06 is a screened hybrid. A quadrupole coupling, as NMR sees it, is C_Q = eQV_zz/h, where V_zz is the largest principal value in size of the electric field gradient at the nucleus, with the atoms at rest and no spin. η is that tensor's asymmetry, from 0 to 1, and near 1 the sign of C_Q means little. Q is 2.85783 for ²H, −25.58 for ¹⁷O, 772 for ¹¹⁵In, 107 for ⁷¹Ga and 122 for ⁶⁷Zn, in mb (Pyykkö, Mol. Phys. 116, 1328, 2018), the last good to 8%. The cores are frozen, so their polarisation is left out. The atoms described are any H, any hydroxyl's O, the nearest metal to any H on metal and, where electrons are trapped, the nearby metal or pair of metals whose spheres gain most s electrons in r²SCAN. Beside an H, those must also match the metals that hold the electrons in our DFT code. If that leaves no O or no metal, the most changed one is added, which is that within 4 Å whose 1s level the defect moves most, up or down. In, Ga and Zn count as bonded to O within 2.65, 2.35 and 2.5 Å, and to H within 2.45, 2.2 and 2.25, and H to O within 1.3. Against PySCF's r²SCAN with all electrons in 11 small molecules, the gradients at In, Ga and Zn were on average 10 to 12% too small with the usual potentials, and 2 to 4% with semicore ones, which free the next s and p shells. With either they were about 4% too small at O, and 3% too large at H. In four cells of amorphous InGaZnO₄, semicore potentials raised In's by 10%, Ga's by 9% and Zn's by 4%. No value here is corrected for that. In five defects' cells with the usual potentials, a cutoff of 600 eV or four k-points moved an element's in r²SCAN by under 1% on average. No larger cell was tried, and no second code has repeated a film. Against seven measured couplings of Zn, Ga and O in crystalline oxides and hydroxides, r²SCAN's median miss was 20%, which misses our bar of 15%, LAK's 20% and HSE06's 18%. r²SCAN's were 20 to 26% too small at three Ga, 43% at the one Zn, and up to 17% too large at three O. With semicore potentials, which we tried afterwards, its median miss was 18%. We found none at In or H, or in a film. Sites with no such form, which can be most of them, give no value. Two sites that lead to one form count once, and a quantity is over those that have it in all its methods. The methods share their atoms, so they can agree on a difference that is only the sample's scatter."], "members": [{"member": "In:Ga:Zn = 1:3:2, cooled at 10 K/ps", "note": "Over 8 values, with a standard error of about 0.013. In 1, the form leaves a lasting rearrangement of the film.", "r²SCAN": 0.246, "LAK": 0.245, "HSE06": 0.247}, {"member": "In:Ga:Zn = 1:3:6, cooled at 10 K/ps", "note": "Over 8 values, with a standard error of about 0.011. In 1, the form relaxes to another structure in HSE06. In 1, the form leaves a lasting rearrangement of the film.", "r²SCAN": 0.237, "LAK": 0.236, "HSE06": 0.238}], "agreement": {"margin": 0.019, "all methods": {"on_each_member's_sign": {"agree": 2, "disagree": 0}, "on_each_pair's_order": {"agree": 0, "disagree": 0, "too_close_to_tell": 1}}, "LAK against r²SCAN": {"on_each_member's_sign": {"agree": 2, "disagree": 0}, "on_each_pair's_order": {"agree": 0, "disagree": 0, "too_close_to_tell": 1}, "mean_difference": -0.001, "mean_absolute_difference_as_percent_of_the_mean_size": 0.4, "mean_absolute_difference_in_changes_between_members_as_percent_of_their_mean_size": null}, "HSE06 against r²SCAN": {"on_each_member's_sign": {"agree": 2, "disagree": 0}, "on_each_pair's_order": {"agree": 0, "disagree": 0, "too_close_to_tell": 1}, "mean_difference": 0.001, "mean_absolute_difference_as_percent_of_the_mean_size": 0.4, "mean_absolute_difference_in_changes_between_members_as_percent_of_their_mean_size": null}}}, {"quantity": "the mean over a film of the size of ²H's C_Q at an H on metal at charge +2, in MHz", "methods_and_checks": ["Plane-wave PAW DFT in VASP 6.6.1, with the potentials In_d, Ga_d_GW, Zn, O and H, at 450 eV, in a periodic amorphous cell of about 72 metal atoms, made self-consistent at the one k-point (¼, ¼, ¼). Each run begins with a rough one in PBEsol, which in a charged cell gives a BRMIX warning, as it starts from neutral atoms. Every run is a single point at a structure that r²SCAN relaxed in our DFT code, in a cell that a learned potential had quenched. A defect's structure is a minimum from a search about one site. It needn't be the lowest there, nor its charge the stable one. The cell has one defect for about 100 O, and a uniform background cancels any charge. Its O are matched to the perfect film's by the least movement, which also names any vacant site, and a distance from the defect is from the nearest of that site and its H. r²SCAN and LAK are meta-GGAs, and HSE06 is a screened hybrid. A quadrupole coupling, as NMR sees it, is C_Q = eQV_zz/h, where V_zz is the largest principal value in size of the electric field gradient at the nucleus, with the atoms at rest and no spin. η is that tensor's asymmetry, from 0 to 1, and near 1 the sign of C_Q means little. Q is 2.85783 for ²H, −25.58 for ¹⁷O, 772 for ¹¹⁵In, 107 for ⁷¹Ga and 122 for ⁶⁷Zn, in mb (Pyykkö, Mol. Phys. 116, 1328, 2018), the last good to 8%. The cores are frozen, so their polarisation is left out. The atoms described are any H, any hydroxyl's O, the nearest metal to any H on metal and, where electrons are trapped, the nearby metal or pair of metals whose spheres gain most s electrons in r²SCAN. Beside an H, those must also match the metals that hold the electrons in our DFT code. If that leaves no O or no metal, the most changed one is added, which is that within 4 Å whose 1s level the defect moves most, up or down. In, Ga and Zn count as bonded to O within 2.65, 2.35 and 2.5 Å, and to H within 2.45, 2.2 and 2.25, and H to O within 1.3. Against PySCF's r²SCAN with all electrons in 11 small molecules, the gradients at In, Ga and Zn were on average 10 to 12% too small with the usual potentials, and 2 to 4% with semicore ones, which free the next s and p shells. With either they were about 4% too small at O, and 3% too large at H. In four cells of amorphous InGaZnO₄, semicore potentials raised In's by 10%, Ga's by 9% and Zn's by 4%. No value here is corrected for that. In five defects' cells with the usual potentials, a cutoff of 600 eV or four k-points moved an element's in r²SCAN by under 1% on average. No larger cell was tried, and no second code has repeated a film. Against seven measured couplings of Zn, Ga and O in crystalline oxides and hydroxides, r²SCAN's median miss was 20%, which misses our bar of 15%, LAK's 20% and HSE06's 18%. r²SCAN's were 20 to 26% too small at three Ga, 43% at the one Zn, and up to 17% too large at three O. With semicore potentials, which we tried afterwards, its median miss was 18%. We found none at In or H, or in a film. Sites with no such form, which can be most of them, give no value. Two sites that lead to one form count once, and a quantity is over those that have it in all its methods. The methods share their atoms, so they can agree on a difference that is only the sample's scatter."], "members": [{"member": "In:Ga:Zn = 1:3:2, cooled at 10 K/ps", "note": "Over 8 values, with a standard error of about 0.009. In 1, the form leaves a lasting rearrangement of the film.", "r²SCAN": 0.066, "LAK": 0.068, "HSE06": 0.067}, {"member": "In:Ga:Zn = 1:3:6, cooled at 10 K/ps", "note": "Over 8 values, with a standard error of about 0.006. In 1, the form relaxes to another structure in HSE06. In 1, the form leaves a lasting rearrangement of the film.", "r²SCAN": 0.062, "LAK": 0.065, "HSE06": 0.064}], "agreement": {"margin": 0.012, "all methods": {"on_each_member's_sign": {"agree": 2, "disagree": 0}, "on_each_pair's_order": {"agree": 0, "disagree": 0, "too_close_to_tell": 1}}, "LAK against r²SCAN": {"on_each_member's_sign": {"agree": 2, "disagree": 0}, "on_each_pair's_order": {"agree": 0, "disagree": 0, "too_close_to_tell": 1}, "mean_difference": 0.0025, "mean_absolute_difference_as_percent_of_the_mean_size": 3.9, "mean_absolute_difference_in_changes_between_members_as_percent_of_their_mean_size": null}, "HSE06 against r²SCAN": {"on_each_member's_sign": {"agree": 2, "disagree": 0}, "on_each_pair's_order": {"agree": 0, "disagree": 0, "too_close_to_tell": 1}, "mean_difference": 0.0015, "mean_absolute_difference_as_percent_of_the_mean_size": 2.3, "mean_absolute_difference_in_changes_between_members_as_percent_of_their_mean_size": null}}}, {"quantity": "the mean over a film of the size of ²H's C_Q at an H on metal at charge 0, in MHz", "methods_and_checks": ["Plane-wave PAW DFT in VASP 6.6.1, with the potentials In_d, Ga_d_GW, Zn, O and H, at 450 eV, in a periodic amorphous cell of about 72 metal atoms, made self-consistent at the one k-point (¼, ¼, ¼). Each run begins with a rough one in PBEsol, which in a charged cell gives a BRMIX warning, as it starts from neutral atoms. Every run is a single point at a structure that r²SCAN relaxed in our DFT code, in a cell that a learned potential had quenched. A defect's structure is a minimum from a search about one site. It needn't be the lowest there, nor its charge the stable one. The cell has one defect for about 100 O, and a uniform background cancels any charge. Its O are matched to the perfect film's by the least movement, which also names any vacant site, and a distance from the defect is from the nearest of that site and its H. r²SCAN and LAK are meta-GGAs, and HSE06 is a screened hybrid. A quadrupole coupling, as NMR sees it, is C_Q = eQV_zz/h, where V_zz is the largest principal value in size of the electric field gradient at the nucleus, with the atoms at rest and no spin. η is that tensor's asymmetry, from 0 to 1, and near 1 the sign of C_Q means little. Q is 2.85783 for ²H, −25.58 for ¹⁷O, 772 for ¹¹⁵In, 107 for ⁷¹Ga and 122 for ⁶⁷Zn, in mb (Pyykkö, Mol. Phys. 116, 1328, 2018), the last good to 8%. The cores are frozen, so their polarisation is left out. The atoms described are any H, any hydroxyl's O, the nearest metal to any H on metal and, where electrons are trapped, the nearby metal or pair of metals whose spheres gain most s electrons in r²SCAN. Beside an H, those must also match the metals that hold the electrons in our DFT code. If that leaves no O or no metal, the most changed one is added, which is that within 4 Å whose 1s level the defect moves most, up or down. In, Ga and Zn count as bonded to O within 2.65, 2.35 and 2.5 Å, and to H within 2.45, 2.2 and 2.25, and H to O within 1.3. Against PySCF's r²SCAN with all electrons in 11 small molecules, the gradients at In, Ga and Zn were on average 10 to 12% too small with the usual potentials, and 2 to 4% with semicore ones, which free the next s and p shells. With either they were about 4% too small at O, and 3% too large at H. In four cells of amorphous InGaZnO₄, semicore potentials raised In's by 10%, Ga's by 9% and Zn's by 4%. No value here is corrected for that. In five defects' cells with the usual potentials, a cutoff of 600 eV or four k-points moved an element's in r²SCAN by under 1% on average. No larger cell was tried, and no second code has repeated a film. Against seven measured couplings of Zn, Ga and O in crystalline oxides and hydroxides, r²SCAN's median miss was 20%, which misses our bar of 15%, LAK's 20% and HSE06's 18%. r²SCAN's were 20 to 26% too small at three Ga, 43% at the one Zn, and up to 17% too large at three O. With semicore potentials, which we tried afterwards, its median miss was 18%. We found none at In or H, or in a film. Sites with no such form, which can be most of them, give no value. Two sites that lead to one form count once, and a quantity is over those that have it in all its methods. The methods share their atoms, so they can agree on a difference that is only the sample's scatter."], "members": [{"member": "In:Ga:Zn = 1:3:2, cooled at 10 K/ps", "note": "Over 16 values, with a standard error of about 0.004. In 2, the form leaves a lasting rearrangement of the film. In 2, the form relaxes to another structure in HSE06.", "r²SCAN": 0.072, "LAK": 0.074, "HSE06": 0.074}, {"member": "In:Ga:Zn = 1:3:6, cooled at 10 K/ps", "note": "Over 16 values, with a standard error of about 0.004. In 2, the form leaves a lasting rearrangement of the film.", "r²SCAN": 0.062, "LAK": 0.064, "HSE06": 0.063}], "agreement": {"margin": 0.006, "all methods": {"on_each_member's_sign": {"agree": 2, "disagree": 0}, "on_each_pair's_order": {"agree": 1, "disagree": 0}}, "LAK against r²SCAN": {"on_each_member's_sign": {"agree": 2, "disagree": 0}, "on_each_pair's_order": {"agree": 1, "disagree": 0}, "mean_difference": 0.002, "mean_absolute_difference_as_percent_of_the_mean_size": 3.0, "mean_absolute_difference_in_changes_between_members_as_percent_of_their_mean_size": 0.0}, "HSE06 against r²SCAN": {"on_each_member's_sign": {"agree": 2, "disagree": 0}, "on_each_pair's_order": {"agree": 1, "disagree": 0}, "mean_difference": 0.0015, "mean_absolute_difference_as_percent_of_the_mean_size": 2.2, "mean_absolute_difference_in_changes_between_members_as_percent_of_their_mean_size": 10.0}}}, {"quantity": "the mean over a film of the size of ¹⁷O's C_Q at a hydroxyl's O at charge +2, in MHz", "methods_and_checks": ["Plane-wave PAW DFT in VASP 6.6.1, with the potentials In_d, Ga_d_GW, Zn, O and H, at 450 eV, in a periodic amorphous cell of about 72 metal atoms, made self-consistent at the one k-point (¼, ¼, ¼). Each run begins with a rough one in PBEsol, which in a charged cell gives a BRMIX warning, as it starts from neutral atoms. Every run is a single point at a structure that r²SCAN relaxed in our DFT code, in a cell that a learned potential had quenched. A defect's structure is a minimum from a search about one site. It needn't be the lowest there, nor its charge the stable one. The cell has one defect for about 100 O, and a uniform background cancels any charge. Its O are matched to the perfect film's by the least movement, which also names any vacant site, and a distance from the defect is from the nearest of that site and its H. r²SCAN and LAK are meta-GGAs, and HSE06 is a screened hybrid. A quadrupole coupling, as NMR sees it, is C_Q = eQV_zz/h, where V_zz is the largest principal value in size of the electric field gradient at the nucleus, with the atoms at rest and no spin. η is that tensor's asymmetry, from 0 to 1, and near 1 the sign of C_Q means little. Q is 2.85783 for ²H, −25.58 for ¹⁷O, 772 for ¹¹⁵In, 107 for ⁷¹Ga and 122 for ⁶⁷Zn, in mb (Pyykkö, Mol. Phys. 116, 1328, 2018), the last good to 8%. The cores are frozen, so their polarisation is left out. The atoms described are any H, any hydroxyl's O, the nearest metal to any H on metal and, where electrons are trapped, the nearby metal or pair of metals whose spheres gain most s electrons in r²SCAN. Beside an H, those must also match the metals that hold the electrons in our DFT code. If that leaves no O or no metal, the most changed one is added, which is that within 4 Å whose 1s level the defect moves most, up or down. In, Ga and Zn count as bonded to O within 2.65, 2.35 and 2.5 Å, and to H within 2.45, 2.2 and 2.25, and H to O within 1.3. Against PySCF's r²SCAN with all electrons in 11 small molecules, the gradients at In, Ga and Zn were on average 10 to 12% too small with the usual potentials, and 2 to 4% with semicore ones, which free the next s and p shells. With either they were about 4% too small at O, and 3% too large at H. In four cells of amorphous InGaZnO₄, semicore potentials raised In's by 10%, Ga's by 9% and Zn's by 4%. No value here is corrected for that. In five defects' cells with the usual potentials, a cutoff of 600 eV or four k-points moved an element's in r²SCAN by under 1% on average. No larger cell was tried, and no second code has repeated a film. Against seven measured couplings of Zn, Ga and O in crystalline oxides and hydroxides, r²SCAN's median miss was 20%, which misses our bar of 15%, LAK's 20% and HSE06's 18%. r²SCAN's were 20 to 26% too small at three Ga, 43% at the one Zn, and up to 17% too large at three O. With semicore potentials, which we tried afterwards, its median miss was 18%. We found none at In or H, or in a film. Sites with no such form, which can be most of them, give no value. Two sites that lead to one form count once, and a quantity is over those that have it in all its methods. The methods share their atoms, so they can agree on a difference that is only the sample's scatter."], "members": [{"member": "In:Ga:Zn = 1:3:2, cooled at 10 K/ps", "note": "Over 8 values, with a standard error of about 0.45. In 1, the form leaves a lasting rearrangement of the film.", "r²SCAN": 6.33, "LAK": 6.37, "HSE06": 6.4}, {"member": "In:Ga:Zn = 1:3:6, cooled at 10 K/ps", "note": "Over 8 values, with a standard error of about 0.38. In 1, the form relaxes to another structure in HSE06. In 1, the form leaves a lasting rearrangement of the film.", "r²SCAN": 5.5, "LAK": 5.66, "HSE06": 5.57}], "agreement": {"margin": 0.64, "all methods": {"on_each_member's_sign": {"agree": 2, "disagree": 0}, "on_each_pair's_order": {"agree": 1, "disagree": 0}}, "LAK against r²SCAN": {"on_each_member's_sign": {"agree": 2, "disagree": 0}, "on_each_pair's_order": {"agree": 1, "disagree": 0}, "mean_difference": 0.1, "mean_absolute_difference_as_percent_of_the_mean_size": 1.7, "mean_absolute_difference_in_changes_between_members_as_percent_of_their_mean_size": 14.5}, "HSE06 against r²SCAN": {"on_each_member's_sign": {"agree": 2, "disagree": 0}, "on_each_pair's_order": {"agree": 1, "disagree": 0}, "mean_difference": 0.07, "mean_absolute_difference_as_percent_of_the_mean_size": 1.2, "mean_absolute_difference_in_changes_between_members_as_percent_of_their_mean_size": 0.0}}}, {"quantity": "the mean over a film of the size of ¹⁷O's C_Q at the most changed O within 4 Å at charge 0, in MHz", "methods_and_checks": ["Plane-wave PAW DFT in VASP 6.6.1, with the potentials In_d, Ga_d_GW, Zn, O and H, at 450 eV, in a periodic amorphous cell of about 72 metal atoms, made self-consistent at the one k-point (¼, ¼, ¼). Each run begins with a rough one in PBEsol, which in a charged cell gives a BRMIX warning, as it starts from neutral atoms. Every run is a single point at a structure that r²SCAN relaxed in our DFT code, in a cell that a learned potential had quenched. A defect's structure is a minimum from a search about one site. It needn't be the lowest there, nor its charge the stable one. The cell has one defect for about 100 O, and a uniform background cancels any charge. Its O are matched to the perfect film's by the least movement, which also names any vacant site, and a distance from the defect is from the nearest of that site and its H. r²SCAN and LAK are meta-GGAs, and HSE06 is a screened hybrid. A quadrupole coupling, as NMR sees it, is C_Q = eQV_zz/h, where V_zz is the largest principal value in size of the electric field gradient at the nucleus, with the atoms at rest and no spin. η is that tensor's asymmetry, from 0 to 1, and near 1 the sign of C_Q means little. Q is 2.85783 for ²H, −25.58 for ¹⁷O, 772 for ¹¹⁵In, 107 for ⁷¹Ga and 122 for ⁶⁷Zn, in mb (Pyykkö, Mol. Phys. 116, 1328, 2018), the last good to 8%. The cores are frozen, so their polarisation is left out. The atoms described are any H, any hydroxyl's O, the nearest metal to any H on metal and, where electrons are trapped, the nearby metal or pair of metals whose spheres gain most s electrons in r²SCAN. Beside an H, those must also match the metals that hold the electrons in our DFT code. If that leaves no O or no metal, the most changed one is added, which is that within 4 Å whose 1s level the defect moves most, up or down. In, Ga and Zn count as bonded to O within 2.65, 2.35 and 2.5 Å, and to H within 2.45, 2.2 and 2.25, and H to O within 1.3. Against PySCF's r²SCAN with all electrons in 11 small molecules, the gradients at In, Ga and Zn were on average 10 to 12% too small with the usual potentials, and 2 to 4% with semicore ones, which free the next s and p shells. With either they were about 4% too small at O, and 3% too large at H. In four cells of amorphous InGaZnO₄, semicore potentials raised In's by 10%, Ga's by 9% and Zn's by 4%. No value here is corrected for that. In five defects' cells with the usual potentials, a cutoff of 600 eV or four k-points moved an element's in r²SCAN by under 1% on average. No larger cell was tried, and no second code has repeated a film. Against seven measured couplings of Zn, Ga and O in crystalline oxides and hydroxides, r²SCAN's median miss was 20%, which misses our bar of 15%, LAK's 20% and HSE06's 18%. r²SCAN's were 20 to 26% too small at three Ga, 43% at the one Zn, and up to 17% too large at three O. With semicore potentials, which we tried afterwards, its median miss was 18%. We found none at In or H, or in a film. Sites with no such form, which can be most of them, give no value. Two sites that lead to one form count once, and a quantity is over those that have it in all its methods. The methods share their atoms, so they can agree on a difference that is only the sample's scatter."], "members": [{"member": "In:Ga:Zn = 1:3:2, cooled at 10 K/ps", "note": "Over 8 values, with a standard error of about 0.35. In 1, the form leaves a lasting rearrangement of the film. In 1, the form relaxes to another structure in HSE06.", "r²SCAN": 4.22, "LAK": 3.96, "HSE06": 4.36}, {"member": "In:Ga:Zn = 1:3:6, cooled at 10 K/ps", "note": "Over 8 values, with a standard error of about 0.43. In 1, the form leaves a lasting rearrangement of the film.", "r²SCAN": 4.04, "LAK": 3.8, "HSE06": 4.21}], "agreement": {"margin": 0.61, "all methods": {"on_each_member's_sign": {"agree": 2, "disagree": 0}, "on_each_pair's_order": {"agree": 0, "disagree": 0, "too_close_to_tell": 1}}, "LAK against r²SCAN": {"on_each_member's_sign": {"agree": 2, "disagree": 0}, "on_each_pair's_order": {"agree": 0, "disagree": 0, "too_close_to_tell": 1}, "mean_difference": -0.25, "mean_absolute_difference_as_percent_of_the_mean_size": 6.1, "mean_absolute_difference_in_changes_between_members_as_percent_of_their_mean_size": null}, "HSE06 against r²SCAN": {"on_each_member's_sign": {"agree": 2, "disagree": 0}, "on_each_pair's_order": {"agree": 0, "disagree": 0, "too_close_to_tell": 1}, "mean_difference": 0.155, "mean_absolute_difference_as_percent_of_the_mean_size": 3.8, "mean_absolute_difference_in_changes_between_members_as_percent_of_their_mean_size": null}}}, {"quantity": "the mean over a film of the size of ⁶⁷Zn's C_Q at the nearest metal to an H on metal at charge 0, in MHz", "methods_and_checks": ["Plane-wave PAW DFT in VASP 6.6.1, with the potentials In_d, Ga_d_GW, Zn, O and H, at 450 eV, in a periodic amorphous cell of about 72 metal atoms, made self-consistent at the one k-point (¼, ¼, ¼). Each run begins with a rough one in PBEsol, which in a charged cell gives a BRMIX warning, as it starts from neutral atoms. Every run is a single point at a structure that r²SCAN relaxed in our DFT code, in a cell that a learned potential had quenched. A defect's structure is a minimum from a search about one site. It needn't be the lowest there, nor its charge the stable one. The cell has one defect for about 100 O, and a uniform background cancels any charge. Its O are matched to the perfect film's by the least movement, which also names any vacant site, and a distance from the defect is from the nearest of that site and its H. r²SCAN and LAK are meta-GGAs, and HSE06 is a screened hybrid. A quadrupole coupling, as NMR sees it, is C_Q = eQV_zz/h, where V_zz is the largest principal value in size of the electric field gradient at the nucleus, with the atoms at rest and no spin. η is that tensor's asymmetry, from 0 to 1, and near 1 the sign of C_Q means little. Q is 2.85783 for ²H, −25.58 for ¹⁷O, 772 for ¹¹⁵In, 107 for ⁷¹Ga and 122 for ⁶⁷Zn, in mb (Pyykkö, Mol. Phys. 116, 1328, 2018), the last good to 8%. The cores are frozen, so their polarisation is left out. The atoms described are any H, any hydroxyl's O, the nearest metal to any H on metal and, where electrons are trapped, the nearby metal or pair of metals whose spheres gain most s electrons in r²SCAN. Beside an H, those must also match the metals that hold the electrons in our DFT code. If that leaves no O or no metal, the most changed one is added, which is that within 4 Å whose 1s level the defect moves most, up or down. In, Ga and Zn count as bonded to O within 2.65, 2.35 and 2.5 Å, and to H within 2.45, 2.2 and 2.25, and H to O within 1.3. Against PySCF's r²SCAN with all electrons in 11 small molecules, the gradients at In, Ga and Zn were on average 10 to 12% too small with the usual potentials, and 2 to 4% with semicore ones, which free the next s and p shells. With either they were about 4% too small at O, and 3% too large at H. In four cells of amorphous InGaZnO₄, semicore potentials raised In's by 10%, Ga's by 9% and Zn's by 4%. No value here is corrected for that. In five defects' cells with the usual potentials, a cutoff of 600 eV or four k-points moved an element's in r²SCAN by under 1% on average. No larger cell was tried, and no second code has repeated a film. Against seven measured couplings of Zn, Ga and O in crystalline oxides and hydroxides, r²SCAN's median miss was 20%, which misses our bar of 15%, LAK's 20% and HSE06's 18%. r²SCAN's were 20 to 26% too small at three Ga, 43% at the one Zn, and up to 17% too large at three O. With semicore potentials, which we tried afterwards, its median miss was 18%. We found none at In or H, or in a film. Sites with no such form, which can be most of them, give no value. Two sites that lead to one form count once, and a quantity is over those that have it in all its methods. The methods share their atoms, so they can agree on a difference that is only the sample's scatter."], "members": [{"member": "In:Ga:Zn = 1:3:2, cooled at 10 K/ps", "note": "Over 4 values, with a standard error of about 6.5.", "r²SCAN": 20.4, "LAK": 20.8, "HSE06": 20.9}, {"member": "In:Ga:Zn = 1:3:6, cooled at 10 K/ps", "note": "Over 7 values, with a standard error of about 4.2.", "r²SCAN": 30.0, "LAK": 30.6, "HSE06": 30.9}], "agreement": {"margin": 9.2, "all methods": {"on_each_member's_sign": {"agree": 2, "disagree": 0}, "on_each_pair's_order": {"agree": 1, "disagree": 0}}, "LAK against r²SCAN": {"on_each_member's_sign": {"agree": 2, "disagree": 0}, "on_each_pair's_order": {"agree": 1, "disagree": 0}, "mean_difference": 0.5, "mean_absolute_difference_as_percent_of_the_mean_size": 2.0, "mean_absolute_difference_in_changes_between_members_as_percent_of_their_mean_size": 2.1}, "HSE06 against r²SCAN": {"on_each_member's_sign": {"agree": 2, "disagree": 0}, "on_each_pair's_order": {"agree": 1, "disagree": 0}, "mean_difference": 0.7, "mean_absolute_difference_as_percent_of_the_mean_size": 2.8, "mean_absolute_difference_in_changes_between_members_as_percent_of_their_mean_size": 4.2}}}, {"quantity": "the mean over a film of the size of ⁷¹Ga's C_Q at the nearest metal to an H on metal at charge +2, in MHz", "methods_and_checks": ["Plane-wave PAW DFT in VASP 6.6.1, with the potentials In_d, Ga_d_GW, Zn, O and H, at 450 eV, in a periodic amorphous cell of about 72 metal atoms, made self-consistent at the one k-point (¼, ¼, ¼). Each run begins with a rough one in PBEsol, which in a charged cell gives a BRMIX warning, as it starts from neutral atoms. Every run is a single point at a structure that r²SCAN relaxed in our DFT code, in a cell that a learned potential had quenched. A defect's structure is a minimum from a search about one site. It needn't be the lowest there, nor its charge the stable one. The cell has one defect for about 100 O, and a uniform background cancels any charge. Its O are matched to the perfect film's by the least movement, which also names any vacant site, and a distance from the defect is from the nearest of that site and its H. r²SCAN and LAK are meta-GGAs, and HSE06 is a screened hybrid. A quadrupole coupling, as NMR sees it, is C_Q = eQV_zz/h, where V_zz is the largest principal value in size of the electric field gradient at the nucleus, with the atoms at rest and no spin. η is that tensor's asymmetry, from 0 to 1, and near 1 the sign of C_Q means little. Q is 2.85783 for ²H, −25.58 for ¹⁷O, 772 for ¹¹⁵In, 107 for ⁷¹Ga and 122 for ⁶⁷Zn, in mb (Pyykkö, Mol. Phys. 116, 1328, 2018), the last good to 8%. The cores are frozen, so their polarisation is left out. The atoms described are any H, any hydroxyl's O, the nearest metal to any H on metal and, where electrons are trapped, the nearby metal or pair of metals whose spheres gain most s electrons in r²SCAN. Beside an H, those must also match the metals that hold the electrons in our DFT code. If that leaves no O or no metal, the most changed one is added, which is that within 4 Å whose 1s level the defect moves most, up or down. In, Ga and Zn count as bonded to O within 2.65, 2.35 and 2.5 Å, and to H within 2.45, 2.2 and 2.25, and H to O within 1.3. Against PySCF's r²SCAN with all electrons in 11 small molecules, the gradients at In, Ga and Zn were on average 10 to 12% too small with the usual potentials, and 2 to 4% with semicore ones, which free the next s and p shells. With either they were about 4% too small at O, and 3% too large at H. In four cells of amorphous InGaZnO₄, semicore potentials raised In's by 10%, Ga's by 9% and Zn's by 4%. No value here is corrected for that. In five defects' cells with the usual potentials, a cutoff of 600 eV or four k-points moved an element's in r²SCAN by under 1% on average. No larger cell was tried, and no second code has repeated a film. Against seven measured couplings of Zn, Ga and O in crystalline oxides and hydroxides, r²SCAN's median miss was 20%, which misses our bar of 15%, LAK's 20% and HSE06's 18%. r²SCAN's were 20 to 26% too small at three Ga, 43% at the one Zn, and up to 17% too large at three O. With semicore potentials, which we tried afterwards, its median miss was 18%. We found none at In or H, or in a film. Sites with no such form, which can be most of them, give no value. Two sites that lead to one form count once, and a quantity is over those that have it in all its methods. The methods share their atoms, so they can agree on a difference that is only the sample's scatter."], "members": [{"member": "In:Ga:Zn = 1:3:2, cooled at 10 K/ps", "note": "Over 7 values, with a standard error of about 2.5. In 1, the form leaves a lasting rearrangement of the film.", "r²SCAN": 15.2, "LAK": 15.1, "HSE06": 15.7}, {"member": "In:Ga:Zn = 1:3:6, cooled at 10 K/ps", "note": "Over 6 values, with a standard error of about 2.1. In 1, the form relaxes to another structure in HSE06. In 1, the form leaves a lasting rearrangement of the film.", "r²SCAN": 18.7, "LAK": 18.7, "HSE06": 19.4}], "agreement": {"margin": 3.5, "all methods": {"on_each_member's_sign": {"agree": 2, "disagree": 0}, "on_each_pair's_order": {"agree": 0, "disagree": 0, "too_close_to_tell": 1}}, "LAK against r²SCAN": {"on_each_member's_sign": {"agree": 2, "disagree": 0}, "on_each_pair's_order": {"agree": 0, "disagree": 0, "too_close_to_tell": 1}, "mean_difference": -0.05, "mean_absolute_difference_as_percent_of_the_mean_size": 0.3, "mean_absolute_difference_in_changes_between_members_as_percent_of_their_mean_size": null}, "HSE06 against r²SCAN": {"on_each_member's_sign": {"agree": 2, "disagree": 0}, "on_each_pair's_order": {"agree": 0, "disagree": 0, "too_close_to_tell": 1}, "mean_difference": 0.6, "mean_absolute_difference_as_percent_of_the_mean_size": 3.5, "mean_absolute_difference_in_changes_between_members_as_percent_of_their_mean_size": null}}}, {"quantity": "the mean over a film of the size of ⁷¹Ga's C_Q at the nearest metal to an H on metal at charge 0, in MHz", "methods_and_checks": ["Plane-wave PAW DFT in VASP 6.6.1, with the potentials In_d, Ga_d_GW, Zn, O and H, at 450 eV, in a periodic amorphous cell of about 72 metal atoms, made self-consistent at the one k-point (¼, ¼, ¼). Each run begins with a rough one in PBEsol, which in a charged cell gives a BRMIX warning, as it starts from neutral atoms. Every run is a single point at a structure that r²SCAN relaxed in our DFT code, in a cell that a learned potential had quenched. A defect's structure is a minimum from a search about one site. It needn't be the lowest there, nor its charge the stable one. The cell has one defect for about 100 O, and a uniform background cancels any charge. Its O are matched to the perfect film's by the least movement, which also names any vacant site, and a distance from the defect is from the nearest of that site and its H. r²SCAN and LAK are meta-GGAs, and HSE06 is a screened hybrid. A quadrupole coupling, as NMR sees it, is C_Q = eQV_zz/h, where V_zz is the largest principal value in size of the electric field gradient at the nucleus, with the atoms at rest and no spin. η is that tensor's asymmetry, from 0 to 1, and near 1 the sign of C_Q means little. Q is 2.85783 for ²H, −25.58 for ¹⁷O, 772 for ¹¹⁵In, 107 for ⁷¹Ga and 122 for ⁶⁷Zn, in mb (Pyykkö, Mol. Phys. 116, 1328, 2018), the last good to 8%. The cores are frozen, so their polarisation is left out. The atoms described are any H, any hydroxyl's O, the nearest metal to any H on metal and, where electrons are trapped, the nearby metal or pair of metals whose spheres gain most s electrons in r²SCAN. Beside an H, those must also match the metals that hold the electrons in our DFT code. If that leaves no O or no metal, the most changed one is added, which is that within 4 Å whose 1s level the defect moves most, up or down. In, Ga and Zn count as bonded to O within 2.65, 2.35 and 2.5 Å, and to H within 2.45, 2.2 and 2.25, and H to O within 1.3. Against PySCF's r²SCAN with all electrons in 11 small molecules, the gradients at In, Ga and Zn were on average 10 to 12% too small with the usual potentials, and 2 to 4% with semicore ones, which free the next s and p shells. With either they were about 4% too small at O, and 3% too large at H. In four cells of amorphous InGaZnO₄, semicore potentials raised In's by 10%, Ga's by 9% and Zn's by 4%. No value here is corrected for that. In five defects' cells with the usual potentials, a cutoff of 600 eV or four k-points moved an element's in r²SCAN by under 1% on average. No larger cell was tried, and no second code has repeated a film. Against seven measured couplings of Zn, Ga and O in crystalline oxides and hydroxides, r²SCAN's median miss was 20%, which misses our bar of 15%, LAK's 20% and HSE06's 18%. r²SCAN's were 20 to 26% too small at three Ga, 43% at the one Zn, and up to 17% too large at three O. With semicore potentials, which we tried afterwards, its median miss was 18%. We found none at In or H, or in a film. Sites with no such form, which can be most of them, give no value. Two sites that lead to one form count once, and a quantity is over those that have it in all its methods. The methods share their atoms, so they can agree on a difference that is only the sample's scatter."], "members": [{"member": "In:Ga:Zn = 1:3:2, cooled at 10 K/ps", "note": "Over 10 values, with a standard error of about 2.3. In 1, the form leaves a lasting rearrangement of the film. In 1, the form relaxes to another structure in HSE06.", "r²SCAN": 18.5, "LAK": 18.6, "HSE06": 18.9}, {"member": "In:Ga:Zn = 1:3:6, cooled at 10 K/ps", "note": "Over 7 values, with a standard error of about 3.1. In 1, the form leaves a lasting rearrangement of the film.", "r²SCAN": 18.7, "LAK": 18.7, "HSE06": 19.4}], "agreement": {"margin": 4.4, "all methods": {"on_each_member's_sign": {"agree": 2, "disagree": 0}, "on_each_pair's_order": {"agree": 0, "disagree": 0, "too_close_to_tell": 1}}, "LAK against r²SCAN": {"on_each_member's_sign": {"agree": 2, "disagree": 0}, "on_each_pair's_order": {"agree": 0, "disagree": 0, "too_close_to_tell": 1}, "mean_difference": 0.05, "mean_absolute_difference_as_percent_of_the_mean_size": 0.3, "mean_absolute_difference_in_changes_between_members_as_percent_of_their_mean_size": null}, "HSE06 against r²SCAN": {"on_each_member's_sign": {"agree": 2, "disagree": 0}, "on_each_pair's_order": {"agree": 0, "disagree": 0, "too_close_to_tell": 1}, "mean_difference": 0.55, "mean_absolute_difference_as_percent_of_the_mean_size": 3.0, "mean_absolute_difference_in_changes_between_members_as_percent_of_their_mean_size": null}}}]}